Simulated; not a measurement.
{"formula": "Hf3ZrSn2C2", "space_group": "P3m1", "property": "optical response and colour of a metal", "method": {"name": "r²SCAN", "program": "dft", "known_error": "In our tests on 21 metals, its reflectance near 633 nm missed the measured one by 4 percentage points in the median, but by 19 to 28 in copper, TiN and AuAl₂, and in an earlier test by 38 in VN."}, "notes": ["The spectrum is that of independent particles, without local fields or spin–orbit coupling. The free electrons' damping isn't calculated, but taken as 0.1 eV. The transitions between bands are smeared by 0.1 eV, and their lifetimes, which would smooth peaks and dips, are left out.", "A reflectance is a flat surface's at normal incidence, and the colour is that of its mirror reflection in daylight. They and ε are means over polarisations. The film is free-standing and has that mean ε, and the sunlight is AM1.5G. The sphere is far smaller than the wavelength, and a value for a range is a mean over photon energy.", "The lowest plasmon is taken as the first energy at which ε₁ rises through zero with an ε₂ under 2, or under 5 if that zero is sharp. The strongest peak of energy loss can lie far higher. Over 8 eV ε₁ often grazes zero, so the plasmon can be many eV wide, and another zero could have counted. Its energy hasn't been tested against measurement."], "structure": {"cell": {"a": 3.339, "c": 14.501}, "sites": [["Hf", "1a", 0, 0, 0], ["Hf", "1a", 0, 0, 0.3286], ["Hf", "1b", "1/3", "2/3", 0.4974], ["Zr", "1b", "1/3", "2/3", 0.8286], ["Sn", "1a", 0, 0, 0.6618], ["Sn", "1b", "1/3", "2/3", 0.1645], ["C", "1c", "2/3", "1/3", 0.4128], ["C", "1c", "2/3", "1/3", 0.9178]], "relaxed_in": "r²SCAN", "starting_structure": "a calculated one from the Open Quantum Materials Database"}, "values": {"unscreened_plasma_energy_of_free_electrons_eV": 5.0, "least_unscreened_plasma_energy_over_polarisations_eV": 3.37, "polarisation_of_plasmon_and_onset": "across c", "lowest_plasmon_eV": 17.34, "interband_onset_eV": null, "reflectance_percent": {"450 nm": 49, "550 nm": 47, "633 nm": 47, "650 nm": 48}, "permittivity_at_633_nm": {"ε1": 3.4, "ε2": 16}, "interband_ε2": {"0.5 eV": 21, "0.75 eV": 25, "1 eV": 22, "1.25 eV": 19, "1.5 eV": 17, "2 eV": 16, "3 eV": 16, "5 eV": 12}, "colour_CIELAB": {"L*": 74, "a*": 1, "b*": -2, "C*": 2}, "sunlight_absorbed_by_an_opaque_piece_percent": 46, "daylight_through_a_10_nm_film_percent": 28, "width_of_hyperbolic_range_eV": 0.0, "absorption_of_a_small_sphere_in_water_um2_per_um3": {"400 to 700 nm": 13, "700 to 1350 nm": 6.8}, "mean_interband_ε2_from_800_to_2500_nm": 21}, "ground_state": {"method": "r²SCAN", "program": "dft", "energy_above_hull_meV_per_atom": 14, "magnetic_order": "none"}, "notes_on_the_results": {"notes": ["The free electrons' plasma energy is 5.00 eV (5.6 across c and 3.4 along c). The plasmon is given for light polarised across c, where the crystal conducts best. That polarisation's ε₁ first rises through zero at 1.63 eV, but with an ε₂ of 20 that is too damped to count as a plasmon. The lowest zero that is sharp, or has little loss, is the plasmon at 17.34 eV.", "For light polarised across c, the ε₂ of the transitions between bands is already over 1 at 0.3 eV, the lowest energy that is looked at, so no onset is given. A clear window, in which it stays under 1 just above the plasmon, is looked for only where the plasmon lies under 5 eV.", "At 633 nm, by axis, ε is 0.97 + 18i across c and 8.1 + 12i along c. Depending on the polarisation, it reflects 51% across c and 39% along c, a contrast of 12 points.", "The absorption of a small sphere of it in water has no strong, clear peak between 0.5 and 5 eV, but rises to 45 μm² per μm³ by 5 eV. The sphere's plasmon needs ε₁ near −3.5 and a small ε₂.", "From 2.91 eV to 5.08 eV, ε₁ is negative for one polarisation and positive for another, and that is the widest of several such stretches. But to count as hyperbolic it has to be larger in size than ε₂ in both, and no such range is 0.05 eV wide. Within that stretch it comes nearest at 4.40 eV, where ε is −2.3 + 10i across c and 6.5 + 13i along c."]}, "run_times": {"this_property": ["r²SCAN single point with independent-particle optics (8 atoms, 441 k-points, 127 bands, k·p interpolation between the k-points): 76 s on 4 vCPUs (AMD EPYC)."]}}